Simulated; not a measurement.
{"layers_of": "CH", "formula": "CH", "series": "Only the coverage changes.", "face": "Mo(111)", "about": "Part of a network of reactions for the thermal atomic layer deposition of Mo on itself. The slab was cut from the crystal at rev-vdW-DF2's lattice (a = 3.149 Å), and is 9.7 Å thick, with its lowest 50% of atoms held. In rev-vdW-DF2 its surface energy is 8% above that of the lowest face that was tried, (110). In rev-vdW-DF2's tests of this slab with Cl, CO and an adatom, a finer k-mesh than the energies' moved an energy of adsorption by up to 0.03 eV (1.5%), a wider cell (where the site was the same) by 0.010 eV (0.6%), and more held layers by 0.06 eV (3.7%), where the percentages are of those energies' mean size.", "method": "Plane-wave PAW DFT in our DFT code. rev-vdW-DF2 made the structures and vibrations, from starts that learned potentials proposed, and r²SCAN+rVV10, optB88-vdW and RPBE are single points on those structures. optB88-vdW is close kin to rev-vdW-DF2, so their agreement shows little. RPBE has no dispersion, so it binds large fragments too weakly, to the slab and to each other. A star marks what is adsorbed. Energies are electronic, with no zero-point energy unless they say so. PET-MAD ran with D3 dispersion. The slab is Mo84, with its lowest 42 atoms held, in a cell of 1.20 nm² by 27.5 Å, with a dipole correction. Its k-mesh is 2×2 shifted for structures and 3×3 shifted for energies, which are extrapolated from a Gaussian smearing of 0.2 eV. Each energy had a search for lower electronic states. rev-vdW-DF2's also tested for a magnet, and the other methods have spin only where it found one. Each layer is the lowest that was found with every copy whole and touching the slab, and with no atom of the slab over about 1.8 Å from its site. It has to repeat with the cell, so an order that doesn't fit is missed. Copies may not come within bonding distance, of about 1.25 single bonds, except by metal, Si or B atoms, or as bare P. Nothing here tests a layer against breaking up, or against a compound of the film.", "known_errors": ["Against 9 binding energies of H, O and small molecules on Ru, Rh and Ir, derived from measurements, the mean absolute error was 0.33 eV (29% of the mean size) in rev-vdW-DF2, 0.49 (43%) in r²SCAN+rVV10, 0.33 (29%) in optB88-vdW and 0.29 (25%) in RPBE. In rev-vdW-DF2, all of them were too strong. RPBE's error is mostly that of NH₃ and two alkanes, which it binds too weakly or not at all. In rev-vdW-DF2, 7 differences between them of over 0.2 eV (0.61 on average) were 25% off, and 100% had the right sign. So rev-vdW-DF2 missed our pass mark (0.2 eV and 25%, with differences under 50% off and 85% right in sign). Trends between faces are barely tested. No measured case had a halogen, a precursor or a large ligand, or was on Mo or a compound.", "Against the 7 densest layers seen in vacuum on Ru and Rh, the mean absolute error was 0.10 of a layer (17% of the mean size) in rev-vdW-DF2, 0.14 (23%) in r²SCAN+rVV10, 0.10 (17%) in optB88-vdW and 0.08 (14%) in RPBE. Ours end where one more molecule binds by under 30 kT, partly at assumed temperatures, and Cl's and Br's were 56% and 31% too dense in rev-vdW-DF2, though slow sticking may limit the measured ones. Against 2 measured falls of binding with coverage on Ru, the mean absolute error was 0.18 eV (41% of the mean size) in rev-vdW-DF2, 0.15 (34%) in r²SCAN+rVV10, 0.18 (40%) in optB88-vdW and 0.07 (16%) in RPBE. So rev-vdW-DF2 met our pass mark (20% in the layers, and 0.2 eV and 50% in the falls). No measured case was of a large ligand, or on Mo or a compound.", "For 42 random fragments and faces, a search twice as long from another seed differed by 0.010 eV a copy on average over 216 counts (4% of their mean change with coverage), and 0.24 at worst, where no atom of the slab had moved by over 0.8 Å. Where one had, it was 0.037 eV a copy on average over 69 counts (11% of their mean change with coverage), and 0.23 at worst.", "In 54 random cases with no spin in the narrower cells, VASP's r²SCAN+rVV10 gave the changes in a copy's mean energy with coverage within 0.011 eV of this program's on average (2.4% of their mean size), and 0.05 eV at worst."], "search": "At each count the learned potential PET-MAD began 80 to 112 relaxations, of ordered and random arrangements and of changes to the lowest. Another learned potential also ranked the lowest, with short anneals. DFT relaxed up to 4 of each count, and a lower one may exist.", "reaction": "CH4(g) → CH* + 1.5 H2(g)", "how_to_read": "A further copy's energy is the mean for those added since the row before. Structures have z from the clean slab's highest atom. Distances between copies leave out H. Only the last listed copy vibrates, with everything else still, and it needn't be a typical one.", "clean_face_in_rev-vdW-DF2": {"sides_Å": [[11.78, 0.0], [-5.89, 10.2]], "repeats_of_its_smallest_cell": 7, "work_function_eV": 4.27, "highest_atoms_Å": "Mo 2.52 6.31 -1.44; Mo 5.88 3.40 -1.44; Mo 9.25 0.48 -1.44; Mo -1.69 4.86 -1.44; Mo 1.68 1.94 -1.44; Mo -0.85 9.23 -1.44; Mo 6.72 7.77 -1.44; Mo -0.01 6.80 -0.72; Mo 3.36 3.88 -0.72; Mo 6.73 0.97 -0.72; Mo 7.57 5.34 -0.72; Mo -0.85 2.43 -0.72; Mo -3.37 9.71 -0.72; Mo 4.20 8.26 -0.72; Mo 1.67 8.74 0.00; Mo 5.04 5.83 0.00; Mo 8.41 2.91 0.00; Mo -2.53 7.28 0.00; Mo 0.83 4.37 0.00; Mo 4.20 1.45 0.00; Mo -0.01 0.00 0.00"}, "layers": [{"copies": 1, "per_nm²": 0.8, "each_further_copy_eV": {"rev-vdW-DF2": 0.56, "r²SCAN+rVV10": 0.63, "optB88-vdW": 0.63, "RPBE": 1.02, "range": "0.46 eV, 65% of their mean size (0.07 eV without RPBE)", "signs": "agree"}, "in_rev-vdW-DF2": {"copies_by_their_bonds": {"C to 4 Mo": 1}, "bonds_to_the_slab_Å": {"C–Mo": "2.11 to 2.22"}, "mean_bader_charge_e": -1.03, "work_function_eV": 4.19, "largest_move_of_a_slab_atom_Å": 0.19, "the_last_copy's_wavenumbers_cm-1": "345 404 456 500 653 2895", "structure_Å": "C -0.18 10.00 0.50; H -0.41 9.69 1.54"}}, {"copies": 4, "per_nm²": 3.3, "each_further_copy_eV": {"rev-vdW-DF2": 0.3, "r²SCAN+rVV10": 0.35, "optB88-vdW": 0.36, "RPBE": 0.76, "range": "0.46 eV, 104% of their mean size (0.06 eV without RPBE)", "signs": "agree"}, "mean_of_all_copies_eV": {"rev-vdW-DF2": 0.36, "r²SCAN+rVV10": 0.42, "optB88-vdW": 0.43, "RPBE": 0.82}, "in_rev-vdW-DF2": {"copies_by_their_bonds": {"C to 4 Mo": 4}, "bonds_to_the_slab_Å": {"C–Mo": "2.09 to 2.31"}, "to_the_nearest_other_copy_Å": "4.36", "mean_bader_charge_e": -1.06, "work_function_eV": 3.97, "largest_move_of_a_slab_atom_Å": 0.19, "the_last_copy's_wavenumbers_cm-1": "320 383 487 526 641 2909", "structure_Å": "C -0.14 9.86 0.54; H -0.53 9.61 1.54; C 6.54 4.19 0.51; H 6.28 3.86 1.54; C 3.18 7.04 0.51; H 2.91 6.72 1.54; C 9.84 1.34 0.52; H 9.64 0.93 1.53"}}, {"copies": 7, "per_nm²": 5.8, "each_further_copy_eV": {"rev-vdW-DF2": 0.33, "r²SCAN+rVV10": 0.36, "optB88-vdW": 0.38, "RPBE": 0.78, "range": "0.45 eV, 97% of their mean size (0.05 eV without RPBE)", "signs": "agree"}, "mean_of_all_copies_eV": {"rev-vdW-DF2": 0.35, "r²SCAN+rVV10": 0.4, "optB88-vdW": 0.41, "RPBE": 0.8}, "in_rev-vdW-DF2": {"copies_by_their_bonds": {"C to 4 Mo": 7}, "bonds_to_the_slab_Å": {"C–Mo": "2.08 to 2.29"}, "to_the_nearest_other_copy_Å": "4.45", "mean_bader_charge_e": -1.06, "work_function_eV": 3.78, "largest_move_of_a_slab_atom_Å": 0.12, "the_last_copy's_wavenumbers_cm-1": "311 340 506 538 638 2930", "structure_Å": "C -4.41 8.52 0.53; H -4.73 8.15 1.53; C 9.90 1.23 0.53; H 9.58 0.86 1.53; C 6.53 4.14 0.53; H 6.21 3.78 1.53; C 2.32 2.69 0.53; H 2.00 2.32 1.53; C -1.04 5.60 0.53; H -1.36 5.24 1.53; C -0.20 9.98 0.54; H -0.52 9.61 1.53; C 3.16 7.06 0.53; H 2.84 6.69 1.53"}}, {"copies": 8, "per_nm²": 6.7, "each_further_copy_eV": {"rev-vdW-DF2": 1.91, "r²SCAN+rVV10": 2.04, "optB88-vdW": 1.93, "RPBE": 2.31, "range": "0.40 eV, 20% of their mean size (0.13 eV without RPBE)", "signs": "agree"}, "mean_of_all_copies_eV": {"rev-vdW-DF2": 0.54, "r²SCAN+rVV10": 0.6, "optB88-vdW": 0.6, "RPBE": 0.99}, "in_rev-vdW-DF2": {"copies_by_their_bonds": {"C to 4 Mo": 7, "C to 2 Mo": 1}, "bonds_to_the_slab_Å": {"C–Mo": "1.99 to 2.42"}, "to_the_nearest_other_copy_Å": "3.01 to 4.05", "mean_bader_charge_e": -1.01, "work_function_eV": 3.86, "largest_move_of_a_slab_atom_Å": 0.25, "the_last_copy_is_bonded": "C to 2 Mo", "the_last_copy's_wavenumbers_cm-1": "164 301 532 596 617 2964", "structure_Å": "C 2.30 2.71 0.53; H 1.99 2.30 1.51; C 3.23 7.02 0.54; H 2.88 6.73 1.56; C 9.90 1.26 0.50; H 9.57 0.82 1.47; C -1.76 9.46 0.51; H -1.33 9.16 1.48; C -1.03 5.68 0.53; H -1.30 5.28 1.53; C 6.56 4.11 0.57; H 6.22 3.75 1.55; C 7.18 8.45 0.52; H 7.01 8.03 1.52; C 1.04 10.37 1.19; H 0.84 10.58 2.26"}}, {"copies": 11, "per_nm²": 9.2, "mean_of_all_copies_eV": {"rev-vdW-DF2": 0.77, "r²SCAN+rVV10": 0.86, "optB88-vdW": 0.83, "RPBE": 1.24}, "in_rev-vdW-DF2": {"copies_by_their_bonds": {"C to 4 Mo": 10, "C to 5 Mo": 1}, "bonds_to_the_slab_Å": {"C–Mo": "2.01 to 2.63"}, "to_the_nearest_other_copy_Å": "2.42 to 3.29", "mean_bader_charge_e": -1.01, "work_function_eV": 3.73, "largest_move_of_a_slab_atom_Å": 0.94, "the_last_copy_is_bonded": "C to 4 Mo", "the_last_copy's_wavenumbers_cm-1": "356 433 510 605 796 2827", "structure_Å": "C 2.82 5.33 0.51; H 2.77 5.74 1.54; C 9.74 0.94 0.51; H 9.70 0.44 1.51; C 6.99 6.52 0.58; H 6.68 6.73 1.63; C 6.80 0.67 1.15; H 6.90 -0.16 1.90; C -4.45 8.91 0.63; H -4.63 8.67 1.70; C -0.87 5.79 0.57; H -1.30 5.69 1.58; C 5.62 3.60 0.54; H 5.68 3.98 1.59; C -1.34 8.85 0.48; H -0.85 9.10 1.44; C 9.18 3.98 0.39; H 9.39 4.24 1.45; C 2.96 1.73 0.37; H 2.62 1.79 1.43; C 0.51 2.39 0.50; H 0.81 2.03 1.51"}}, {"copies": 12, "per_nm²": 10.0, "mean_of_all_copies_eV": {"rev-vdW-DF2": 0.8, "r²SCAN+rVV10": 0.9, "optB88-vdW": 0.86, "RPBE": 1.27}, "in_rev-vdW-DF2": {"copies_by_their_bonds": {"C to 4 Mo": 10, "C to 5 Mo; H to 1 Mo": 1, "C to 2 Mo": 1}, "bonds_to_the_slab_Å": {"C–Mo": "1.96 to 2.42", "H–Mo": "2.09"}, "to_the_nearest_other_copy_Å": "2.35 to 3.16", "mean_bader_charge_e": -0.99, "work_function_eV": 3.76, "largest_move_of_a_slab_atom_Å": 1.52, "the_last_copy_is_bonded": "C to 4 Mo", "the_last_copy's_wavenumbers_cm-1": "302 382 414 533 596 2865", "structure_Å": "C 7.05 6.46 0.66; H 6.84 6.68 1.72; C -4.52 8.80 0.57; H -4.78 8.67 1.64; C -1.13 5.72 0.52; H -1.45 5.31 1.50; C 5.07 3.42 0.96; H 4.74 3.39 2.03; C -1.55 9.26 0.51; H -1.18 9.08 1.54; C 0.32 2.26 0.55; H 0.75 2.45 1.56; C 8.88 3.64 -0.25; H 9.15 3.21 0.82; C 2.77 1.69 0.33; H 2.49 1.76 1.40; C 2.79 5.29 0.47; H 2.90 5.74 1.48; C 0.95 7.59 1.32; H 0.93 7.10 2.31; C 9.71 -0.35 0.49; H 9.46 0.05 1.50; C 6.89 0.89 1.17; H 7.22 0.48 2.15"}}, {"copies": 13, "per_nm²": 10.8, "mean_of_all_copies_eV": {"rev-vdW-DF2": 0.91, "r²SCAN+rVV10": 1.01, "optB88-vdW": 0.96, "RPBE": 1.38}, "in_rev-vdW-DF2": {"copies_by_their_bonds": {"C to 4 Mo": 8, "C to 2 Mo": 2, "C to 5 Mo; H to 1 Mo": 1, "C to 5 Mo": 1, "C to 3 Mo": 1}, "bonds_to_the_slab_Å": {"C–Mo": "1.91 to 2.47", "H–Mo": "2.06"}, "to_the_nearest_other_copy_Å": "2.47 to 3.21", "mean_bader_charge_e": -0.95, "work_function_eV": 3.88, "largest_move_of_a_slab_atom_Å": 1.2, "the_last_copy_is_bonded": "C to 4 Mo", "the_last_copy's_wavenumbers_cm-1": "325 461 530 585 730 2682", "structure_Å": "C 6.90 0.75 1.07; H 6.92 0.73 2.17; C 5.14 3.52 0.50; H 5.61 3.44 1.50; C -1.76 9.26 0.50; H -1.19 9.35 1.45; C 2.55 1.68 0.28; H 2.11 1.85 1.33; C 6.96 6.57 0.56; H 6.77 6.86 1.61; C 2.65 5.16 0.53; H 2.46 5.44 1.59; C 8.04 4.11 1.33; H 8.15 4.64 2.28; C 0.60 7.62 1.32; H 0.33 7.24 2.32; C 10.02 0.76 0.35; H 9.49 0.84 1.34; C 6.74 9.09 0.47; H 6.87 8.72 1.52; C -0.15 2.96 1.26; H -0.81 3.01 2.16; C -1.28 5.71 0.43; H -1.55 5.43 1.46; C 3.48 7.48 0.45; H 3.09 7.39 1.51"}}, {"copies": 14, "per_nm²": 11.6, "mean_of_all_copies_eV": {"rev-vdW-DF2": 0.99, "r²SCAN+rVV10": 1.09, "optB88-vdW": 1.02, "RPBE": 1.42}, "in_rev-vdW-DF2": {"copies_by_their_bonds": {"C to 4 Mo": 9, "C to 3 Mo": 2, "C to 2 Mo": 2, "C to 1 Mo": 1}, "bonds_to_the_slab_Å": {"C–Mo": "1.78 to 2.65"}, "to_the_nearest_other_copy_Å": "2.60 to 3.13", "mean_bader_charge_e": -0.9, "work_function_eV": 3.94, "largest_move_of_a_slab_atom_Å": 1.76, "the_last_copy_is_bonded": "C to 4 Mo", "the_last_copy's_wavenumbers_cm-1": "310 481 489 656 681 2845", "structure_Å": "C -0.97 7.70 0.87; H -0.78 8.14 1.85; C 0.69 2.09 0.43; H 1.13 2.26 1.43; C 3.62 3.42 1.24; H 3.11 3.53 2.21; C -1.33 4.25 0.46; H -1.20 4.68 1.47; C 0.11 10.03 0.48; H -0.22 10.02 1.55; C 6.49 2.54 1.09; H 6.78 2.12 2.08; C 5.02 6.27 1.63; H 5.14 6.70 2.64; C 3.78 9.12 0.41; H 3.28 9.36 1.41; C 9.05 1.53 0.31; H 9.11 1.22 1.38; C 7.85 5.45 1.21; H 7.74 5.72 2.27; C 1.82 6.35 0.46; H 2.15 6.13 1.49; C 3.03 0.49 1.11; H 2.61 0.46 2.14; C -6.10 10.23 2.33; H -6.20 10.39 3.42; C -4.75 8.36 0.41; H -4.67 7.88 1.41"}}, {"copies": 16, "per_nm²": 13.3, "mean_of_all_copies_eV": {"rev-vdW-DF2": 1.21, "r²SCAN+rVV10": 1.32, "optB88-vdW": 1.23, "RPBE": 1.64}, "in_rev-vdW-DF2": {"copies_by_their_bonds": {"C to 4 Mo": 6, "C to 1 Mo": 3, "C to 5 Mo; H to 1 Mo": 2, "C to 3 Mo": 2, "C to 5 Mo": 1, "C to 5 Mo; H to 2 Mo": 1, "C to 2 Mo": 1}, "bonds_to_the_slab_Å": {"C–Mo": "1.78 to 2.57", "H–Mo": "1.93 to 2.06"}, "to_the_nearest_other_copy_Å": "2.40 to 3.16", "mean_bader_charge_e": -0.89, "work_function_eV": 4.21, "largest_move_of_a_slab_atom_Å": 1.28, "the_last_copy_is_bonded": "C to 1 Mo", "the_last_copy's_wavenumbers_cm-1": "168 192 628 649 838 3035", "structure_Å": "C 3.44 7.52 0.74; H 3.33 7.27 1.81; C -1.27 5.55 0.47; H -1.11 5.04 1.44; C 5.42 2.49 0.41; H 5.85 2.99 1.30; C 2.95 4.88 0.54; H 2.91 5.02 1.64; C -1.59 8.70 0.26; H -1.15 8.95 1.31; C 10.02 0.79 0.34; H 9.49 0.68 1.31; C 2.53 1.38 0.37; H 2.00 1.69 1.37; C 1.17 6.77 0.72; H 1.35 6.56 1.79; C 4.39 0.75 2.73; H 4.26 0.67 3.82; C 7.05 0.32 1.18; H 7.20 0.67 2.21; C 0.07 2.90 1.12; H -0.35 3.03 2.14; C 0.39 0.15 2.65; H 0.51 -0.28 3.66; C -5.39 9.26 -0.42; H -5.84 8.98 0.68; C 6.82 6.73 0.43; H 6.80 7.24 1.43; C 7.84 4.20 1.21; H 7.68 4.52 2.25; C -2.68 7.17 2.55; H -2.63 7.29 3.64"}}], "denser_layers": "With 18 copies DFT's relaxations left no such layer: two copies came within bonding distance (1 start). So the last row is where the search ended, and a real layer may saturate before or after it.", "unevenness": "In rev-vdW-DF2 these counts lie above patches of a thinner and a denser layer: 8 (0.48 eV a cell), 11 (0.26 eV a cell). Either the copies gather into islands, or the denser layer rebuilds the face, or the cell or the search missed a lower arrangement.", "lower_structures": ["In rev-vdW-DF2, with 8 in the cell, a start in which two copies came within bonding distance ended 0.99 eV a cell lower, so that layer is at best metastable.", "In rev-vdW-DF2, with 11 in the cell, a start in which two copies came within bonding distance ended 0.87 eV a cell lower, so that layer is at best metastable.", "In rev-vdW-DF2, with 12 in the cell, a start in which two copies came within bonding distance ended 0.69 eV a cell lower, so that layer is at best metastable.", "In rev-vdW-DF2, with 13 in the cell, a start in which one of the slab's atoms left its site ended 1.42 eV a cell lower, so that layer is at best metastable.", "In rev-vdW-DF2, with 14 in the cell, a start in which two copies came within bonding distance ended 0.83 eV a cell lower, so that layer is at best metastable."], "whether_the_methods_agree_on_further_copies": {"margin_eV": 0.05, "on_each_member's_sign": {"agree": 4, "disagree": 0}, "on_each_pair's_order": {"agree": 5, "disagree": 0, "too_close_to_tell": 1}}, "doubts": ["Some of these results are doubtful; see the notes after them."], "notes_on_the_results": {"doubts": ["With 11, 12, 13, 14, 16 in the cell, atoms of the slab move by up to 1.8 Å, which the listed structures don't show. So those energies include a lifting of atoms or a rebuilding of the face, which wasn't searched for itself. They can lie several eV a cell above the lowest, so no further copy's energy is listed between such a row and the next."]}, "run_times": ["a search for a fragment's layers with the learned potential PET-MAD (126 atoms): 5,168 s on 16 vCPUs (AMD EPYC).", "anneals by molecular dynamics, and relaxations with a learned potential, and not DFT, 10 runs (86 to 120 atoms): 83 to 146 s each on one shared H100.", "relaxations with a learned potential, and not DFT, 10 runs (86 to 120 atoms): 1 to 3 s each on one shared H100.", "rev-vdW-DF2 relaxation of a slab in our DFT code, 33 runs (84 to 120 atoms): 71 to 685 s each on 16 vCPUs (AMD EPYC, Intel Xeon).", "rev-vdW-DF2 single point on a slab in our DFT code, with a search for lower electronic states, 11 runs (84 to 116 atoms): 73 to 1,825 s each on 16 vCPUs (AMD EPYC, Intel Xeon).", "r²SCAN+rVV10 single point on a slab in our DFT code, with a search for lower electronic states, 10 runs (84 to 116 atoms): 220 to 1,353 s each on 16 vCPUs (AMD EPYC, Intel Xeon).", "optB88-vdW single point on a slab in our DFT code, with a search for lower electronic states, 10 runs (84 to 116 atoms): 70 to 405 s each on 16 vCPUs (AMD EPYC, Intel Xeon).", "RPBE single point on a slab in our DFT code, with a search for lower electronic states, 10 runs (84 to 116 atoms): 65 to 287 s each on 16 vCPUs (AMD EPYC, Intel Xeon).", "rev-vdW-DF2 force constants of an adsorbate by finite differences in our DFT code, 9 runs (86 to 116 atoms): 257 to 867 s each on 16 vCPUs (AMD EPYC, Intel Xeon)."]}